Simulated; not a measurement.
{"formula": "RhPCl2", "space_group": "P3m1", "property": "band gap under pressure", "method": {"name": "r²SCAN+rVV10, from cells of slightly less and more volume with the shape and atoms relaxed, at 0 K", "program": "dft", "known_error": "In our tests of r²SCAN on nine mostly stiff crystals without moments, the gap's dE/d ln V was on average 1.0 eV from the measured one and its dE/dP 7 meV per GPa, though a soft crystal's error per GPa can be many times that."}, "notes": ["Its molecules, chains or layers are only weakly bound to one another, so the modulus, and any slope per GPa, is rough.", "The remaining notes are on the crystal's structure and ground state.", "In our tests on compounds of Rh, Ir, Pd, Pt or Au with oxygen or a halogen, the gap in r²SCAN+rVV10 was typically 30 to 50% narrower than HSE06's, which may itself be too wide."], "caution": "Some of these results are doubtful; see the notes after them.", "structure": {"cell": {"a": 3.456, "c": 7.613}, "sites": [["Rh", "1a", 0, 0, 0], ["P", "1b", "1/3", "2/3", 0.1373], ["Cl", "1b", "1/3", "2/3", 0.4018], ["Cl", "1c", "2/3", "1/3", 0.7877]], "relaxed_in": "r²SCAN+rVV10", "starting_structure": "a calculated one from the Alexandria database"}, "values": {"gap_slope_with_pressure_meV_per_GPa": -26.8, "gap_slope_with_log_volume_eV": 0.98, "least_direct_gap_slope_with_log_volume_eV": 0.73, "hydrostatic_bulk_modulus_GPa": 36.7}, "ground_state": {"method": "r²SCAN+rVV10", "program": "dft", "energy_above_hull_meV_per_atom": 0, "band_gap_eV": 2.04, "magnetic_order": "none"}, "notes_on_the_results": {"notes": ["With 2% less and more volume (steps of 0.02 in ln V), and the shape and atoms relaxed, the pressure changes by +0.83 and −0.63 GPa, which is a bulk modulus of 36.7 GPa. Each 1% of volume changes a by 0.17% and c by 0.66%.", "The r²SCAN+rVV10 gap changes by −20 meV when squeezed and by +19 meV when stretched, so dE/d ln V is 0.98 eV and dE/dP is −26.8 meV per GPa.", "The least direct gap changes by −14 meV when squeezed and by +15 meV when stretched, so its dE/d ln V is 0.73 eV and its dE/dP is −19.9 meV per GPa.", "A slope of under 1 eV in the volume is within the method's error, so even its sign is unsure."]}, "run_times": {"this_property": ["r²SCAN+rVV10 relaxation in a fixed cell, 7 runs (4 atoms, 605 k-points): from 10 s (2 steps) to 25 s (5 steps) on 4 vCPUs (Intel Xeon), summing to 1.7 min.", "r²SCAN+rVV10 single point with band energies, 3 runs (4 atoms, 144 k-points, bands at 55 k-points): 5 to 6 s each on 4 vCPUs (Intel Xeon), summing to 16 s.", "Together these used 7.8 vCPU-minutes."]}}